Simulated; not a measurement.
{"series": "On CoCl₂(10-14), one Co atom takes one OCH₃ after another", "what_changes": "their number", "about": "These values are gathered from the members' own records, and the series may have further members that aren't given here. A pair of members is compared in the methods that have both. The methods disagree on it if two put it in opposite orders, each by more than any stated margin, and it's otherwise too close to tell if one is within that margin. Signs are counted likewise. A percentage is null where the mean size is within the margin. Agreement between methods doesn't show that they're right.", "quantities": [{"quantity": "the energy to take up the last ligand from its acid, in eV", "methods_and_checks": ["A model of a step in thermal atomic layer etching. Materials and reagents are varied systematically, so this pair needn't be a known or workable etch. Each value is the energy of its equation's right side less the left, so a large positive one is a very unfavourable step. What isn't in square brackets is a gas. Each gas is the one written molecule, though some would condense or form dimers, as those of Al and Ga do strongly. Plane-wave PAW DFT, with no zero-point terms. Learned potentials proposed the structures, r²SCAN+rVV10 converged them, and any other method is a single point on those. RPBE has no dispersion term, so can put a state that dispersion binds, as it does a large adsorbed molecule, far too high. This sort missed our check against the temperatures at which chlorosilanes and TiCl₄ begin to etch fluoride powders, which tests only an order. Over 17 cases, the energy of an atom's whole removal from one flat face in r²SCAN+rVV10 put 28 of 38 like pairs (74%) in the measured order, where the mark was 75% and chance gives 50%. Those cases rest on seven slabs, and no other ligand or sort of surface was tested. With two or more ligands on the atom, one search alone can miss a far lower form. "], "members": [{"member": "1", "note": "[surface] + CH₃OH → [Co with 1 OCH₃] + HCl. HSE06-D3(BJ) and ωB97M-V are less sure here.", "r²SCAN+rVV10": 0.41, "HSE06-D3(BJ)": 0.54, "rev-vdW-DF2": 0.45, "RPBE": 0.66, "ωB97M-V": 0.38}, {"member": "2", "note": "[Co with 1 OCH₃] + CH₃OH → [Co with 2 OCH₃] + HCl. HSE06-D3(BJ) and ωB97M-V are less sure here.", "r²SCAN+rVV10": 0.4, "HSE06-D3(BJ)": 0.52, "rev-vdW-DF2": 0.29, "RPBE": 0.47, "ωB97M-V": 0.42}], "agreement": {"margin": 0.03, "all methods but RPBE": {"on_each_member's_sign": {"agree": 2, "disagree": 0}, "on_each_pair's_order": {"agree": 0, "disagree": 1}}, "all methods": {"on_each_member's_sign": {"agree": 2, "disagree": 0}, "on_each_pair's_order": {"agree": 0, "disagree": 1}}, "HSE06-D3(BJ) against r²SCAN+rVV10": {"on_each_member's_sign": {"agree": 2, "disagree": 0}, "on_each_pair's_order": {"agree": 0, "disagree": 0, "too_close_to_tell": 1}, "mean_difference": 0.125, "mean_absolute_difference_as_percent_of_the_mean_size": 30.9, "mean_absolute_difference_in_changes_between_members_as_percent_of_their_mean_size": null}, "rev-vdW-DF2 against r²SCAN+rVV10": {"on_each_member's_sign": {"agree": 2, "disagree": 0}, "on_each_pair's_order": {"agree": 0, "disagree": 0, "too_close_to_tell": 1}, "mean_difference": -0.035, "mean_absolute_difference_as_percent_of_the_mean_size": 18.5, "mean_absolute_difference_in_changes_between_members_as_percent_of_their_mean_size": null}, "ωB97M-V against r²SCAN+rVV10": {"on_each_member's_sign": {"agree": 2, "disagree": 0}, "on_each_pair's_order": {"agree": 0, "disagree": 0, "too_close_to_tell": 1}, "mean_difference": -0.005, "mean_absolute_difference_as_percent_of_the_mean_size": 6.2, "mean_absolute_difference_in_changes_between_members_as_percent_of_their_mean_size": null}, "RPBE against r²SCAN+rVV10": {"on_each_member's_sign": {"agree": 2, "disagree": 0}, "on_each_pair's_order": {"agree": 0, "disagree": 0, "too_close_to_tell": 1}, "mean_difference": 0.16, "mean_absolute_difference_as_percent_of_the_mean_size": 39.5, "mean_absolute_difference_in_changes_between_members_as_percent_of_their_mean_size": null}}}, {"quantity": "the energy for the atom to leave with its ligands, in eV", "methods_and_checks": ["A model of a step in thermal atomic layer etching. Materials and reagents are varied systematically, so this pair needn't be a known or workable etch. Each value is the energy of its equation's right side less the left, so a large positive one is a very unfavourable step. What isn't in square brackets is a gas. Each gas is the one written molecule, though some would condense or form dimers, as those of Al and Ga do strongly. Plane-wave PAW DFT, with no zero-point terms. Learned potentials proposed the structures, r²SCAN+rVV10 converged them, and any other method is a single point on those. RPBE has no dispersion term, so can put a state that dispersion binds, as it does a large adsorbed molecule, far too high. This sort missed our check against the temperatures at which chlorosilanes and TiCl₄ begin to etch fluoride powders, which tests only an order. Over 17 cases, the energy of an atom's whole removal from one flat face in r²SCAN+rVV10 put 28 of 38 like pairs (74%) in the measured order, where the mark was 75% and chance gives 50%. Those cases rest on seven slabs, and no other ligand or sort of surface was tested. With two or more ligands on the atom, one search alone can miss a far lower form. "], "members": [{"member": "1", "note": "[Co with 1 OCH₃] → [vacancy] + CoCl(OCH₃). HSE06-D3(BJ) and ωB97M-V are less sure here.", "r²SCAN+rVV10": 3.06, "HSE06-D3(BJ)": 3.25, "rev-vdW-DF2": 2.18, "RPBE": 0.82, "ωB97M-V": 3.48}, {"member": "2", "note": "[Co with 2 OCH₃] → [vacancy] + Co(OCH₃)₂. HSE06-D3(BJ) is less sure here.", "r²SCAN+rVV10": 3.47, "HSE06-D3(BJ)": 3.64, "rev-vdW-DF2": 2.6, "RPBE": 1.14, "ωB97M-V": 3.96}], "agreement": {"margin": 0.03, "all methods but RPBE": {"on_each_member's_sign": {"agree": 2, "disagree": 0}, "on_each_pair's_order": {"agree": 1, "disagree": 0}}, "all methods": {"on_each_member's_sign": {"agree": 2, "disagree": 0}, "on_each_pair's_order": {"agree": 1, "disagree": 0}}, "HSE06-D3(BJ) against r²SCAN+rVV10": {"on_each_member's_sign": {"agree": 2, "disagree": 0}, "on_each_pair's_order": {"agree": 1, "disagree": 0}, "mean_difference": 0.18, "mean_absolute_difference_as_percent_of_the_mean_size": 5.5, "mean_absolute_difference_in_changes_between_members_as_percent_of_their_mean_size": 4.9}, "rev-vdW-DF2 against r²SCAN+rVV10": {"on_each_member's_sign": {"agree": 2, "disagree": 0}, "on_each_pair's_order": {"agree": 1, "disagree": 0}, "mean_difference": -0.875, "mean_absolute_difference_as_percent_of_the_mean_size": 26.8, "mean_absolute_difference_in_changes_between_members_as_percent_of_their_mean_size": 2.4}, "ωB97M-V against r²SCAN+rVV10": {"on_each_member's_sign": {"agree": 2, "disagree": 0}, "on_each_pair's_order": {"agree": 1, "disagree": 0}, "mean_difference": 0.455, "mean_absolute_difference_as_percent_of_the_mean_size": 13.9, "mean_absolute_difference_in_changes_between_members_as_percent_of_their_mean_size": 17.1}, "RPBE against r²SCAN+rVV10": {"on_each_member's_sign": {"agree": 2, "disagree": 0}, "on_each_pair's_order": {"agree": 1, "disagree": 0}, "mean_difference": -2.29, "mean_absolute_difference_as_percent_of_the_mean_size": 70.0, "mean_absolute_difference_in_changes_between_members_as_percent_of_their_mean_size": 22.0}}}, {"quantity": "the energy of the whole removal from this site, in eV", "methods_and_checks": ["A model of a step in thermal atomic layer etching. Materials and reagents are varied systematically, so this pair needn't be a known or workable etch. Each value is the energy of its equation's right side less the left, so a large positive one is a very unfavourable step. What isn't in square brackets is a gas. Each gas is the one written molecule, though some would condense or form dimers, as those of Al and Ga do strongly. Plane-wave PAW DFT, with no zero-point terms. Learned potentials proposed the structures, r²SCAN+rVV10 converged them, and any other method is a single point on those. RPBE has no dispersion term, so can put a state that dispersion binds, as it does a large adsorbed molecule, far too high. This sort missed our check against the temperatures at which chlorosilanes and TiCl₄ begin to etch fluoride powders, which tests only an order. Over 17 cases, the energy of an atom's whole removal from one flat face in r²SCAN+rVV10 put 28 of 38 like pairs (74%) in the measured order, where the mark was 75% and chance gives 50%. Those cases rest on seven slabs, and no other ligand or sort of surface was tested. With two or more ligands on the atom, one search alone can miss a far lower form. "], "members": [{"member": "1", "note": "[surface] + CH₃OH → [vacancy] + CoCl(OCH₃) + HCl. HSE06-D3(BJ) is less sure here.", "r²SCAN+rVV10": 3.47, "HSE06-D3(BJ)": 3.79, "rev-vdW-DF2": 2.63, "RPBE": 1.48, "ωB97M-V": 3.86}, {"member": "2", "note": "[surface] + 2 CH₃OH → [vacancy] + Co(OCH₃)₂ + 2 HCl. HSE06-D3(BJ) is less sure here.", "r²SCAN+rVV10": 4.29, "HSE06-D3(BJ)": 4.7, "rev-vdW-DF2": 3.33, "RPBE": 2.27, "ωB97M-V": 4.76}], "agreement": {"margin": 0.03, "all methods but RPBE": {"on_each_member's_sign": {"agree": 2, "disagree": 0}, "on_each_pair's_order": {"agree": 1, "disagree": 0}}, "all methods": {"on_each_member's_sign": {"agree": 2, "disagree": 0}, "on_each_pair's_order": {"agree": 1, "disagree": 0}}, "HSE06-D3(BJ) against r²SCAN+rVV10": {"on_each_member's_sign": {"agree": 2, "disagree": 0}, "on_each_pair's_order": {"agree": 1, "disagree": 0}, "mean_difference": 0.365, "mean_absolute_difference_as_percent_of_the_mean_size": 9.4, "mean_absolute_difference_in_changes_between_members_as_percent_of_their_mean_size": 11.0}, "rev-vdW-DF2 against r²SCAN+rVV10": {"on_each_member's_sign": {"agree": 2, "disagree": 0}, "on_each_pair's_order": {"agree": 1, "disagree": 0}, "mean_difference": -0.9, "mean_absolute_difference_as_percent_of_the_mean_size": 23.2, "mean_absolute_difference_in_changes_between_members_as_percent_of_their_mean_size": 14.6}, "ωB97M-V against r²SCAN+rVV10": {"on_each_member's_sign": {"agree": 2, "disagree": 0}, "on_each_pair's_order": {"agree": 1, "disagree": 0}, "mean_difference": 0.43, "mean_absolute_difference_as_percent_of_the_mean_size": 11.1, "mean_absolute_difference_in_changes_between_members_as_percent_of_their_mean_size": 9.8}, "RPBE against r²SCAN+rVV10": {"on_each_member's_sign": {"agree": 2, "disagree": 0}, "on_each_pair's_order": {"agree": 1, "disagree": 0}, "mean_difference": -2.0, "mean_absolute_difference_as_percent_of_the_mean_size": 51.7, "mean_absolute_difference_in_changes_between_members_as_percent_of_their_mean_size": 3.7}}}, {"quantity": "the energy of the whole removal from the bulk crystal, in eV", "methods_and_checks": ["A model of a step in thermal atomic layer etching. Materials and reagents are varied systematically, so this pair needn't be a known or workable etch. Each value is the energy of its equation's right side less the left, so a large positive one is a very unfavourable step. What isn't in square brackets is a gas. Each gas is the one written molecule, though some would condense or form dimers, as those of Al and Ga do strongly. Plane-wave PAW DFT, with no zero-point terms. Learned potentials proposed the structures, r²SCAN+rVV10 converged them, and any other method is a single point on those. RPBE has no dispersion term, so can put a state that dispersion binds, as it does a large adsorbed molecule, far too high. This sort missed our check against the temperatures at which chlorosilanes and TiCl₄ begin to etch fluoride powders, which tests only an order. Over 17 cases, the energy of an atom's whole removal from one flat face in r²SCAN+rVV10 put 28 of 38 like pairs (74%) in the measured order, where the mark was 75% and chance gives 50%. Those cases rest on seven slabs, and no other ligand or sort of surface was tested. With two or more ligands on the atom, one search alone can miss a far lower form. "], "members": [{"member": "1", "note": "[Co's share of the crystal] + CH₃OH → CoCl(OCH₃) + HCl.", "r²SCAN+rVV10": 2.93, "HSE06-D3(BJ)": 3.11, "rev-vdW-DF2": 2.39, "RPBE": 1.37, "ωB97M-V": 3.13}, {"member": "2", "note": "[Co's share of the crystal] + 2 CH₃OH → Co(OCH₃)₂ + 2 HCl.", "r²SCAN+rVV10": 3.74, "HSE06-D3(BJ)": 4.02, "rev-vdW-DF2": 3.1, "RPBE": 2.16, "ωB97M-V": 4.03}], "agreement": {"margin": 0.03, "all methods but RPBE": {"on_each_member's_sign": {"agree": 2, "disagree": 0}, "on_each_pair's_order": {"agree": 1, "disagree": 0}}, "all methods": {"on_each_member's_sign": {"agree": 2, "disagree": 0}, "on_each_pair's_order": {"agree": 1, "disagree": 0}}, "HSE06-D3(BJ) against r²SCAN+rVV10": {"on_each_member's_sign": {"agree": 2, "disagree": 0}, "on_each_pair's_order": {"agree": 1, "disagree": 0}, "mean_difference": 0.23, "mean_absolute_difference_as_percent_of_the_mean_size": 6.9, "mean_absolute_difference_in_changes_between_members_as_percent_of_their_mean_size": 12.3}, "rev-vdW-DF2 against r²SCAN+rVV10": {"on_each_member's_sign": {"agree": 2, "disagree": 0}, "on_each_pair's_order": {"agree": 1, "disagree": 0}, "mean_difference": -0.59, "mean_absolute_difference_as_percent_of_the_mean_size": 17.7, "mean_absolute_difference_in_changes_between_members_as_percent_of_their_mean_size": 12.3}, "ωB97M-V against r²SCAN+rVV10": {"on_each_member's_sign": {"agree": 2, "disagree": 0}, "on_each_pair's_order": {"agree": 1, "disagree": 0}, "mean_difference": 0.245, "mean_absolute_difference_as_percent_of_the_mean_size": 7.3, "mean_absolute_difference_in_changes_between_members_as_percent_of_their_mean_size": 11.1}, "RPBE against r²SCAN+rVV10": {"on_each_member's_sign": {"agree": 2, "disagree": 0}, "on_each_pair's_order": {"agree": 1, "disagree": 0}, "mean_difference": -1.57, "mean_absolute_difference_as_percent_of_the_mean_size": 47.1, "mean_absolute_difference_in_changes_between_members_as_percent_of_their_mean_size": 2.5}}}]}